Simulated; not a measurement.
{"formula": "CdIn6Cl8", "space_group": "R-3", "property": "effective masses", "method": {"name": "r²SCAN+rVV10 without spin–orbit coupling or phonons, as the bare bands' conductivity masses, averaged over each edge's carriers at 300 K", "program": "The DFT code and BoltzTraP2 26.3.1", "known_error": "In our tests against HSE06 with spin–orbit coupling, r²SCAN's mean masses were 8% off for the electrons of 12 semiconductors and 13% off for the holes of nine, which were mostly too light."}, "notes": ["A carrier's mass is the harmonic mean over directions.", "The distance to the next band is the least at one k-point, among the states within 0.1 eV of the edge.", "Spin–orbit coupling on its heavy atoms can change the masses markedly.", "Coordinates of k are in the reciprocal axes of the conventional cell.", "The remaining notes are on the crystal's structure and ground state.", "The gap of a halide in r²SCAN+rVV10 is typically 25 to 35% too narrow, by our tests."], "caution": "The crystal's structure or ground state is in some doubt; see the notes after the results.", "structure": {"cell": {"a": 9.399, "c": 17.396}, "sites": [["Cd", "3a", 0, 0, 0], ["In", "18f", 0.0141, 0.4052, 0.9134], ["Cl", "6c", 0, 0, 0.2765], ["Cl", "18f", 0.0336, 0.7887, 0.9156]], "relaxed_in": "r²SCAN+rVV10", "starting_structure": "a calculated one from the Alexandria database"}, "values": {"electron_mass_mₑ": 1.4, "electron_masses_by_direction_mₑ": {"in the ab plane": 1.5, "along c": 1.2}, "electron_density_of_states_mass_mₑ": 5.2, "effective_density_of_conduction_states_at_300_K_per_cm3": 2.9e+20, "conduction_bottom_at": "near k = (0.5, −0.07, 0.1)", "distance_to_the_next_conduction_band_eV": 0.1, "hole_mass_mₑ": 1.8, "hole_masses_by_direction_mₑ": {"in the ab plane": 1.5, "along c": 3.2}, "hole_density_of_states_mass_mₑ": 6.1, "effective_density_of_valence_states_at_300_K_per_cm3": 3.7e+20, "valence_top_at": "near k = (0.48, 0.15, 0.22)", "distance_to_the_next_valence_band_eV": 0.0}, "ground_state": {"method": "r²SCAN+rVV10", "program": "dft", "energy_above_hull_meV_per_atom": 32, "magnetic_order": "none"}, "notes_on_the_results": {"notes": ["The remaining notes are on the crystal's structure and ground state.", "The crystal's relaxation moved far from the starting structure."]}, "run_times": {"this_property": ["r²SCAN+rVV10 single point with band energies, 6 runs (15 atoms, 3×3×3 k-mesh): from 5 s (bands at 28 k-points) to 48 s (bands at 320 k-points) on 16 vCPUs, summing to 2.1 min.", "r²SCAN+rVV10 single point with band energies (15 atoms, 3×3×3 k-mesh, bands at 2 k-points): 11 s on 4 vCPUs (Intel Xeon).", "BoltzTraP2, band interpolation and Boltzmann transport (15 atoms, 7 bands, 513 irreducible k-points): 22 s on 4 vCPUs (AMD EPYC).", "Together these used 36 vCPU-minutes."]}}